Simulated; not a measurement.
{"formula": "Ba2TiO4", "space_group": "P2_1/c", "property": "band gap's change with temperature", "method": {"name": "the non-adiabatic theory of Allen, Heine and Cardona, with r²SCAN's electrons and harmonic phonons from displaced atoms in a supercell, and a learned potential's thermal expansion", "program": "VASP 6.6.1, with our DFT code for the Born charges, the electronic permittivity and the expansion's effect on the gap; UPET 0.3.1 for the learned potentials; phonopy 4.13.0 to test the phonons; and our own scripts for the force constants, the longest polar waves, Fröhlich's estimate and the expansion", "known_error": "In our tests on tetrahedral group IV, III–V and II–VI semiconductors, 12 slopes near 300 K were typically 12% off measurement, mostly too gentle, and 15 zero-point shifts 40% off (most against the values in Miglio et al., arXiv:2011.12765), mostly too large in size, but other crystals may err far more: in LiH the method missed nearly all of the gap's measured fall from 0 to 300 K."}, "notes": ["Each shift, and each change of the cell, is from the static crystal, whose atoms are at rest. A band edge's shift is positive upward in energy. The edges' wave vectors are the ground state's, and a real or warm crystal may order its valleys otherwise. Excitons, spin–orbit coupling and the phonons' anharmonicity are left out.", "The thermal expansion is by the quasi-harmonic approximation to first order, in the learned potential PET-OMAD, on a structure that the potential relaxed and DFT didn't. Its strains are put on the cell that is given, and DFT gives their effect on the gap.", "Such potentials' expansions are typically 10 to 20% off measurement, and sometimes far more, and they often err on which axis expands more.", "The phonons were calculated in one supercell, of 56 atoms and with one wave vector for its electrons, and interpolated to a mesh of 12×10×6, with a correction for longer polar waves.", "A broadening of the levels by 20 meV leaves the polar phonons' part of the slope unsure by about 20%, and usually too steep.", "Fröhlich's binding, αħω, is what the field of the polar phonons alone would give a carrier at its band edge, and is only for comparison. Its mass is the square of the mean of √m over directions and over the edge's bands, a polar phonon's energy from the edge.", "A band edge's k is in the reciprocal vectors of the cell that is given.", "The gap at 300 K is the ground state's gap plus the shift, so it has that gap's error.", "The remaining notes are on the crystal's structure and ground state.", "In a wide-gap oxide of Ti, V, Nb, Ta, Mo or W, the gap in r²SCAN is typically 0 to 15% below the measured edge of absorption, by our tests."], "caution": "Some of these results are doubtful; see the notes after them.", "structure": {"cell": {"a": 6.148, "b": 7.682, "c": 11.873, "beta": 117.45}, "sites": [["Ba", "4e", 0.0251, -0.0011, 0.3007], ["Ba", "4e", 0.3069, 0.1594, 0.0743], ["Ti", "4e", 0.3434, 0.72, 0.0828], ["O", "4e", 0.1424, 0.6755, 0.6375], ["O", "4e", 0.2591, 0.6813, 0.4281], ["O", "4e", 0.2791, 0.0091, 0.5655], ["O", "4e", 0.3336, 0.2397, 0.8116]], "relaxed_in": "r²SCAN", "starting_structure": "a measured one from the Crystallography Open Database"}, "values": {"slope_at_300_K_meV_per_K": -1.37, "zero_point_shift_meV": -520, "shift_at_300_K_meV": -777, "change_from_0_to_300_K_meV": -257, "band_gap_at_300_K_in_r²SCAN_eV": 4.02, "by_vibrations_at_a_fixed_lattice": {"slope_at_300_K_meV_per_K": -1.23, "zero_point_shift_meV": -504, "shift_at_300_K_meV": -732}, "by_thermal_expansion": {"slope_at_300_K_meV_per_K": -0.14, "zero_point_shift_meV": -17, "shift_at_300_K_meV": -44}, "valence_edge_at_a_fixed_lattice": {"at": "the zone-boundary point k = (0.5, 0, 0)", "slope_at_300_K_meV_per_K": 0.64, "zero_point_shift_meV": 278, "shift_at_300_K_meV": 399}, "conduction_edge_at_a_fixed_lattice": {"at": "Γ", "slope_at_300_K_meV_per_K": -0.59, "zero_point_shift_meV": -226, "shift_at_300_K_meV": -333}, "frohlich_coupling": {"hole": 6.4, "electron": 3.8}, "frohlich_binding_meV": {"hole": 284, "electron": 169}, "frohlich_mass_m_e": {"hole": 2.9, "electron": 1.0}, "mean_electronic_permittivity": 3.6, "mean_static_permittivity": 14.5, "mean_polar_phonon_meV": 45, "mean_phonon_meV": 36, "rms_displacement_along_one_axis_pm": {"O": {"0 K": 6.8, "300 K": 12.3}, "Ti": {"0 K": 4.0, "300 K": 8.0}, "Ba": {"0 K": 3.9, "300 K": 9.8}}, "volume_change_in_a_learned_potential_percent": {"0 K": 0.68, "300 K": 1.69}, "axes_change_at_300_K_in_a_learned_potential_percent": {"a": 0.32, "b": 0.32, "c": 0.79}}, "ground_state": {"method": "r²SCAN", "program": "our DFT code", "energy_above_hull_meV_per_atom": 0, "band_gap_eV": 4.8, "magnetic_order": "none"}, "notes_on_the_results": {"notes": ["A second learned potential, PET-MAD, gives its own expansion, likewise of a structure that it relaxed, which moves the gap by −9 meV at 0 K and −14 meV at 300 K, with a slope of −0.050 meV/K.", "Halving that mesh moves the shifts at 0 and 300 K by 26 and 14 meV, and the slope by 0.05 meV/K.", "A hole couples so strongly that it may well trap itself, which this theory leaves out.", "In VASP's runs for the vibrations, the gap between the wave vectors of the ground state's edges is 4.78 eV before any shift."]}, "run_times": {"this_property": ["Our DFT code, r²SCAN single point (28 atoms, 24 k-points): 14 s on 4 vCPUs (AMD EPYC).", "Our DFT code, r²SCAN single point, 7 runs (28 atoms, 80 k-points): 13 to 18 s each on 16 vCPUs (AMD EPYC), summing to 1.9 min.", "Our DFT code, r²SCAN DFPT permittivity and Born charges with their ground state (28 atoms, 24 k-points, further k-points of its own for the field's response): 57 s on 16 vCPUs (AMD EPYC).", "The learned potential PET-OMAD, relaxation, and quasi-harmonic phonons in supercells (28-atom unit cell): 3.2 min on 16 vCPUs (AMD EPYC).", "Our DFT code, r²SCAN single point with band energies, 7 runs (28 atoms, 24 k-points, bands at 29 k-points): 12 to 17 s each on 16 vCPUs (AMD EPYC), summing to 98 s.", "The learned potential PET-MAD, relaxation, and quasi-harmonic phonons in supercells (28-atom unit cell): 5.5 min on 16 vCPUs (AMD EPYC)."]}}